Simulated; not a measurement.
{"formula": "NiF3", "space_group": "C2/m", "property": "band gap", "method": {"name": "HSE06, without phonons or spin–orbit coupling", "program": "dft", "known_error": "In our tests on 44 magnetic insulators of 3d metals, HSE06 missed the measured gap, mostly an edge of absorption, by 0.7 eV on average, and was usually too wide."}, "notes": ["Whether the gap is direct is judged in the zone of the magnetic cell, which is twice as large as the crystal's primitive cell and folds its bands.", "Excitations within a partly filled d shell can absorb light far below this gap.", "The remaining notes are on the crystal's structure and ground state.", "r²SCAN+U+rVV10 can choose the wrong magnetic order, or give one to a crystal that really has none."], "caution": "The crystal's structure or ground state is in some doubt; see the notes after the results.", "values": {"band_gap_eV": 3.05, "gap_type": "indirect, but nearly direct", "least_direct_gap_eV": 3.08, "sizes_of_the_largest_moments_within_atomic_spheres_μB": {"Ni": 0.87}}, "structure": {"cell": {"a": 5.097, "b": 8.31, "c": 4.79, "beta": 114.58}, "sites": [["Ni", "4g", 0, 0.1675, 0], ["F", "4i", 0.2215, 0, 0.2314], ["F", "8j", 0.2472, 0.3189, 0.2284]], "relaxed_in": "r²SCAN+U+rVV10 (U = 2.4 eV on Ni)", "starting_structure": "a guess, made by putting other elements into a known structure and scaling its cell"}, "ground_state": {"method": "r²SCAN+U+rVV10", "program": "dft", "energy_above_hull_meV_per_atom": 79, "band_gap_eV": 1.18, "magnetic_order": "antiferromagnetic"}, "notes_on_the_results": {"notes": ["The remaining notes are on the crystal's structure and ground state.", "The crystal lies 79 meV per atom above another structure of this formula, one from the Materials Project in space group R-3."]}, "run_times": {"this_property": ["HSE06 single point with band energies (16 atoms, 48 k-points, bands at 4 k-points, spin-polarised): 34 s on 16 vCPUs (AMD EPYC)."]}}